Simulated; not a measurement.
{"material": "LuNiBC", "space_group": "P4/nmm (129)", "method": "Plane-wave PAW DFT in our DFT code, on a perfect, fully ordered crystal, which may really be disordered, or stable only at another pressure or temperature. The main method, r²SCAN, relaxed it at 0 K within its space group, and searched its primitive cell for a lower electronic or magnetic state. Its Fermi surface is in r²SCAN, PBEsol, LAK (the meta-GGA of Lebeda, Aschebrock and Kümmel), HSE06 and r²SCAN with spin–orbit coupling, all from that structure and any moments, with no further search. Spin–orbit coupling is left out unless it's named. The interpolated bands were cut into sheets at a row of energies, for a thermal mean at 295 K, and Chambers's formula was summed over the electrons' semiclassical orbits on them, without magnetic breakdown. Except in any section on phonons, the scattering isn't calculated. Every state is assumed to have either the same mean free path λ or the same relaxation time, whose size then cancels from the weak-field Hall coefficient.", "definitions": "The Hall tensor R is that of E = (R B) × J, and is negative for electrons. Its mean is a third of its trace. The Hall density is 1/|eR|, from that mean, and counts the carriers only for a single round pocket. ρλ is the resistivity times an equal path, and its mean is that of the mean conductivity. The Hall mobility is the size of the mean R over the mean resistivity, so in an anisotropic metal it mixes directions. It's left out where the anisotropy is extreme, or puts it above the mobility for every choice of axes. The ballistic conductance is per area of the named plane. x lies along a, y in the plane of a and b, and z at right angles to both.", "tests": "Our tests, as shares of a Hall tensor's largest component (or of 0.5e-10 m³/C, if that is more), for assumed scattering: in the main method, finer meshes and sheets moved about 4,000 metals' tensors at 0 K by a median 0.3%, about one in 100 by over 10%, and the worst by 56%. Our own sum over the triangles stands in for the orbits where the usual sheets failed, where ρλ differs over tenfold between directions, or where the tensors at 0 and 295 K lie very far apart. In PBEsol, VASP with BoltzTraP2 repeated 131 cells of up to 8 atoms within a median 2.5% for equal paths and 5% for equal times, though a tenth were over about 20% off, and the worst 73%. The finer settings moved the mean transverse magnetoresistance at 100 T nm by a median 0.3% of itself and up to 20%, where it's over 0.001%. HSE06's k-mesh is twice as coarse as the others', and neither it nor the phonons' meshes were tested.", "lab_check": "Our Hall coefficients missed their lab check, which was fixed beforehand for equal paths. In 15 nonmagnetic compounds at room temperature, two of them silicides and none an aluminide, the main method's differed from the measured ones by a median 59%, with one sign wrong, and 5 of 14 elements' signs were wrong too. For equal times the compounds' differed by 57%, with no sign wrong. With the phonons' own scattering they differed by 39%, with no sign wrong, in the 14 that gave a value. Most of the measurements are of films or were read off figures, and three doubtful ones were left out. Other studies of three of our worst misses, which we looked for only afterwards, differ from those used by up to tenfold and lie nearer to ours, so these figures may overstate our errors up to twofold.", "doubts": ["Some of these results are doubtful; see the notes after them."], "with_the_phonons'_scattering": "Its phonons weren't calculated, so its stability is unchecked too.", "Hall_coefficient_at_295_K_for_assumed_scattering_1e-10_m3_C": {"r²SCAN": {"equal_mean_free_paths": {"field along a": -7.13, "field along c": 2.32, "mean": -3.98}, "equal_relaxation_times": {"field along a": -6.7, "field along c": -0.981, "mean": -4.79}}, "PBEsol": {"equal_mean_free_paths": {"field along a": -6.01, "field along c": 2.04, "mean": -3.33}, "equal_relaxation_times": {"field along a": -5.75, "field along c": -1.22, "mean": -4.24}}, "LAK": {"equal_mean_free_paths": {"field along a": -7.49, "field along c": 2.45, "mean": -4.18}, "equal_relaxation_times": {"field along a": -7.14, "field along c": -1.02, "mean": -5.1}}, "HSE06": {"equal_mean_free_paths": {"field along a": -8.06, "field along c": 0.682, "mean": -5.15}, "equal_relaxation_times": {"field along a": -6.21, "field along c": -0.407, "mean": -4.28}}, "r²SCAN with spin–orbit coupling": {"equal_mean_free_paths": {"field along a": -7.01, "field along c": 2.56, "mean": -3.82}, "equal_relaxation_times": {"field along a": -6.78, "field along c": -0.957, "mean": -4.84}}}, "its_mean_for_equal_paths": {"sign": "All 5 methods with a value have it negative, though they share that assumption.", "range_across_methods_1e-10_m3_C": 1.82, "as_percent_of_their_mean_size": 44.0}, "from_that_mean": {"r²SCAN": {"sign": "as of electrons", "Hall_density_1e22_per_cm3": 1.57, "Hall_density_per_atom": 0.178, "Hall_mobility_for_each_nm_of_path_cm2_V_s": 1.69}, "PBEsol": {"sign": "as of electrons", "Hall_density_1e22_per_cm3": 1.88, "Hall_density_per_atom": 0.213, "Hall_mobility_for_each_nm_of_path_cm2_V_s": 1.53}, "LAK": {"sign": "as of electrons", "Hall_density_1e22_per_cm3": 1.49, "Hall_density_per_atom": 0.169, "Hall_mobility_for_each_nm_of_path_cm2_V_s": 1.72}, "HSE06": {"sign": "as of electrons", "Hall_density_1e22_per_cm3": 1.21, "Hall_density_per_atom": 0.138, "Hall_mobility_for_each_nm_of_path_cm2_V_s": 2.22}, "r²SCAN with spin–orbit coupling": {"sign": "as of electrons", "Hall_density_1e22_per_cm3": 1.63, "Hall_density_per_atom": 0.185, "Hall_mobility_for_each_nm_of_path_cm2_V_s": 1.62}}, "by_band_in_r²SCAN_for_equal_paths": {"about": "The bands near the Fermi level, upwards in energy, but for those with next to no part. Two that a screw axis sticks together on a face of the zone count as one.", "bands": [{"percent_of_the_conductivity": 0.1, "part_of_the_mean_Hall_coefficient_1e-10_m3_C": 0.093}, {"percent_of_the_conductivity": 58.8, "part_of_the_mean_Hall_coefficient_1e-10_m3_C": 0.594}, {"percent_of_the_conductivity": 41.1, "part_of_the_mean_Hall_coefficient_1e-10_m3_C": -4.67}]}, "magnetoresistance": {"about": "The rise of the resistivity in a field, in % and to no finer than 0.001, for equal paths. It depends only on the field times the path. A mean is over fields and currents along x, y and z. These values have no lab check.", "transverse_mean": {"r²SCAN": {"100 T nm": 0.58, "1000 T nm": 19.0}, "PBEsol": {"100 T nm": 0.71, "1000 T nm": 21.0}, "LAK": {"100 T nm": 0.54, "1000 T nm": 18.0}, "HSE06": {"100 T nm": 0.31, "1000 T nm": 14.0}, "r²SCAN with spin–orbit coupling": {"100 T nm": 0.59, "1000 T nm": 19.0}}, "longitudinal_mean": {"r²SCAN": {"100 T nm": 0.16, "1000 T nm": 3.4}, "PBEsol": {"100 T nm": 0.15, "1000 T nm": 3.1}, "LAK": {"100 T nm": 0.17, "1000 T nm": 3.5}, "HSE06": {"100 T nm": 0.049, "1000 T nm": 1.5}, "r²SCAN with spin–orbit coupling": {"100 T nm": 0.16, "1000 T nm": 3.4}}, "in_r²SCAN_at_100_T_nm": {"field along x": {"current along x": 0.18, "current along y": 0.46, "current along z": 0.42}, "field along y": {"current along x": 0.46, "current along y": 0.18, "current along z": 0.42}, "field along z": {"current along x": 0.86, "current along y": 0.86, "current along z": 0.1}}}, "Fermi_surface": {"r²SCAN": {"rho_lambda_1e-16_ohm_m2": {"along a": 25.7, "along c": 20.1, "mean": 23.5}, "mean_speed_1e5_m_s": 6.0, "ballistic_conductance_1e15_S_m2": {"(001)": 0.346, "(100)": 0.287, "(110)": 0.311, "(101)": 0.304, "(111)": 0.316}}, "PBEsol": {"rho_lambda_1e-16_ohm_m2": {"along a": 24.0, "along c": 18.4, "mean": 21.8}, "mean_speed_1e5_m_s": 5.75, "ballistic_conductance_1e15_S_m2": {"(001)": 0.376, "(100)": 0.311, "(110)": 0.333, "(101)": 0.33, "(111)": 0.338}}, "LAK": {"rho_lambda_1e-16_ohm_m2": {"along a": 26.4, "along c": 20.9, "mean": 24.3}, "mean_speed_1e5_m_s": 6.0, "ballistic_conductance_1e15_S_m2": {"(001)": 0.333, "(100)": 0.278, "(110)": 0.303, "(101)": 0.295, "(111)": 0.307}}, "HSE06": {"rho_lambda_1e-16_ohm_m2": {"along a": 23.8, "along c": 22.2, "mean": 23.2}, "mean_speed_1e5_m_s": 7.32, "ballistic_conductance_1e15_S_m2": {"(001)": 0.326, "(100)": 0.304, "(110)": 0.328, "(101)": 0.312, "(111)": 0.329}}, "r²SCAN with spin–orbit coupling": {"rho_lambda_1e-16_ohm_m2": {"along a": 25.8, "along c": 20.0, "mean": 23.5}, "mean_speed_1e5_m_s": 5.93, "ballistic_conductance_1e15_S_m2": {"(001)": 0.347, "(100)": 0.284, "(110)": 0.31, "(101)": 0.304, "(111)": 0.315}}}, "at_0_K": {"Hall_coefficient_1e-10_m3_C": {"r²SCAN": {"equal_mean_free_paths": {"field along a": -7.76, "field along c": 2.15, "mean": -4.46}, "equal_relaxation_times": {"field along a": -6.54, "field along c": -0.94, "mean": -4.67}}}, "largest_change_of_a_component_with_finer_meshes_and_sheets_in_r²SCAN": {"equal_mean_free_paths": {"1e-10_m3_C": 0.006, "percent_of_the_largest_component": 0.1}, "equal_relaxation_times": {"1e-10_m3_C": 0.021, "percent_of_the_largest_component": 0.3}}}, "copper_calculated_likewise": {"Hall_coefficient_at_295_K_1e-10_m3_C": {"with_the_phonons'_scattering": {"r²SCAN": -0.399, "PBEsol": -0.389, "RPBE": -0.477}, "equal_mean_free_paths": {"r²SCAN": -0.357, "PBEsol": -0.358, "LAK": -0.35, "HSE06": -0.375}, "equal_relaxation_times": {"r²SCAN": -0.452, "PBEsol": -0.453, "LAK": -0.444, "HSE06": -0.472}}, "transverse_magnetoresistance_at_100_T_nm_percent": {"r²SCAN": 0.027, "PBEsol": 0.027, "LAK": 0.027, "HSE06": 0.028}}, "structure_in_r²SCAN": {"conventional_cell": {"lengths_A": [3.4769, 3.4769, 7.5104], "angles_deg": [90.0, 90.0, 90.0]}, "primitive_vectors_A": [[3.4769, 0.0, 0.0], [0.0, 3.4769, 0.0], [0.0, 0.0, 7.5104]], "fractional_sites": [["Lu", 0.5, 0.0, 0.3395], ["Lu", 0.0, 0.5, 0.6605], ["Ni", 0.0, 0.0, 0.0], ["Ni", 0.5, 0.5, 0.0], ["B", 0.5, 0.0, 0.8499], ["B", 0.0, 0.5, 0.1501], ["C", 0.5, 0.0, 0.6513], ["C", 0.0, 0.5, 0.3487]]}, "notes_on_the_results": {"doubts": ["For a field along at least one axis, the Hall coefficient's sign depends on the scattering."]}, "run_times": ["r²SCAN relaxation of the crystal, with a search for lower electronic states, in our DFT code (8 atoms): 67 s on 32 vCPUs (AMD EPYC).", "r²SCAN Fermi sheets at 295 K, with their orbits in a magnetic field, in our DFT code (8 atoms): 53 s on 16 vCPUs (AMD EPYC).", "r²SCAN Fermi sheets at 0 K, with their orbits in a magnetic field, in our DFT code, 2 runs (8 atoms): 19 to 33 s each on 16 vCPUs (Intel Xeon).", "PBEsol Fermi sheets at 295 K, with their orbits in a magnetic field, in our DFT code (8 atoms): 89 s on 16 vCPUs (Intel Xeon).", "LAK Fermi sheets at 295 K, with their orbits in a magnetic field, in our DFT code (8 atoms): 69 s on 16 vCPUs (Intel Xeon).", "HSE06 Fermi sheets at 295 K, with their orbits in a magnetic field, in our DFT code (8 atoms): 105 s on 16 vCPUs (Intel Xeon).", "r²SCAN with spin–orbit coupling Fermi sheets at 295 K, with their orbits in a magnetic field, in our DFT code (8 atoms): 128 s on 16 vCPUs (AMD EPYC)."]}